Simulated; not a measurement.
{"formula": "LaBiF6", "space_group": "Amm2", "property": "Seebeck coefficient against doping and temperature", "of": {"carriers": "electrons"}, "method": {"name": "Boltzmann equation at a constant relaxation time, on HSE06's bands with spin–orbit coupling, as our own script fitted them to its levels and r²SCAN's", "program": "The DFT code and BoltzTraP2 26.3.1", "known_error": "In our only tests with gaps over 1 eV in r²SCAN, on three oxides and TiCoSb, whose gaps reach 2.2 eV, it fell short of all 14 measured coefficients, typically by a third."}, "notes": ["BoltzTraP2 interpolated the bands from 232 k-points that symmetry leaves distinct, and misses further points near the edges by about 1 meV.", "Each mass is that of one parabolic band with as many electrons and the same conductivity or Seebeck coefficient.", "The values without an axis are for grains of all orientations side by side.", "While one sign of carrier conducts, the coefficient depends on how the relaxation time changes with energy, and not on its length. The second set of values has scattering in proportion to the density of states, which in doped crystals missed measurements by more, nearly always falling short, and sometimes had the wrong sign.", "The highest power factor is sought among the dopings of 10¹⁷ to 10²¹ per cm³ that give the coefficient the carriers' own sign, and leave the Fermi level within 0.5 eV of the gap.", "Doping only moves the Fermi level in the static crystal's bands, which is crude at 10²¹ per cm³. Phonon drag and polarons are left out, and whether the crystal can be so doped or so heated isn't calculated.", "The remaining notes are on the crystal's structure and ground state.", "Without spin–orbit coupling, the gap in r²SCAN of a compound of Pb, Bi or Po can be far wider than the real one, as it is in PbTe and Bi₂Te₃.", "With spin–orbit coupling a gap in r²SCAN is usually too narrow, so it needn't be nearer the real one than the gap without."], "structure": {"cell": {"a": 7.31, "b": 3.891, "c": 7.818}, "sites": [["La", "2a", 0, 0, 0], ["Bi", "2b", 0.5, 0, 0.4684], ["F", "2a", 0, 0, 0.6919], ["F", "2b", 0.5, 0, 0.752], ["F", "4c", 0.1796, 0, 0.3885], ["F", "4c", 0.3282, 0, 0.0594]], "relaxed_in": "r²SCAN", "starting_structure": "a calculated one, made by putting other elements into a structure from the Materials Project or the Crystallography Open Database and relaxing it with the learned potential PET-OMat"}, "values": {"net_doping_per_cm3": [1e+18, 1e+19, 1e+20, 1e+21], "seebeck_coefficient_microvolt_per_K": {"300 K": [-588, -390, -202, -56], "600 K": [-677, -479, -283, -114], "900 K": [-731, -533, -336, -155]}, "seebeck_coefficient_with_scattering_by_density_of_states_microvolt_per_K": {"300 K": [-526, -331, -156, -19], "600 K": [-621, -423, -230, -54], "900 K": [-670, -472, -276, -93]}, "seebeck_coefficient_by_axis_microvolt_per_K": {"a": {"300 K": [-545, -348, -156, -55], "600 K": [-640, -442, -250, -122], "900 K": [-719, -521, -328, -171]}, "b": {"300 K": [-604, -406, -216, -56], "600 K": [-684, -486, -289, -110], "900 K": [-731, -532, -335, -149]}, "c": {"300 K": [-582, -385, -198, -56], "600 K": [-675, -477, -282, -117], "900 K": [-733, -535, -338, -160]}}, "conductivity_over_relaxation_time_1e18_per_ohm_m_s": {"300 K": [0.015, 0.15, 1.5, 13], "600 K": [0.014, 0.14, 1.4, 12], "900 K": [0.012, 0.12, 1.2, 11]}, "conductivity_over_relaxation_time_by_axis_1e18_per_ohm_m_s": {"a": {"300 K": [0.0038, 0.038, 0.33, 1.6], "600 K": [0.0025, 0.025, 0.23, 1.6], "900 K": [0.002, 0.02, 0.19, 1.6]}, "b": {"300 K": [0.018, 0.18, 1.9, 19], "600 K": [0.019, 0.19, 1.9, 17], "900 K": [0.017, 0.17, 1.7, 15]}, "c": {"300 K": [0.023, 0.23, 2.3, 20], "600 K": [0.021, 0.21, 2.1, 18], "900 K": [0.019, 0.19, 1.8, 16]}}, "fermi_level_above_the_conduction_band_bottom_eV": {"300 K": [-0.11, -0.05, 0.02, 0.17], "600 K": [-0.28, -0.16, -0.03, 0.15], "900 K": [-0.47, -0.29, -0.11, 0.11]}, "conductivity_mass_in_electron_masses": {"300 K": [1.9, 1.9, 1.9, 2.1], "600 K": [2.0, 2.0, 2.0, 2.3], "900 K": [2.3, 2.3, 2.3, 2.6]}, "seebeck_mass_in_electron_masses": {"300 K": [2.1, 2.1, 2.1, 1.9], "600 K": [2.1, 2.1, 2.1, 2.1], "900 K": [2.1, 2.1, 2.1, 2.1]}, "highest_power_factor_over_relaxation_time_1e10_W_per_m_K2_s": {"300 K": 6.8, "600 K": 16, "900 K": 26}, "doping_at_that_power_factor_per_cm3": {"300 K": 2e+20, "600 K": 6e+20, "900 K": 1e+21}, "seebeck_coefficient_at_that_power_factor_microvolt_per_K": {"300 K": -143, "600 K": -147, "900 K": -158}, "gap_of_these_bands_eV": 5.56}, "ground_state": {"method": "r²SCAN", "program": "dft", "energy_above_hull_meV_per_atom": 22, "magnetic_order": "none"}, "notes_on_the_results": {"notes": ["The bands are r²SCAN's, corrected by a fit to HSE06's own levels at 50 k-points. Near the edges the fit misses a point that is left out of it by about 3 meV, on average.", "The bands have a gap of 5.56 eV, against a gap of 4.63 eV in r²SCAN with spin–orbit coupling. HSE06 places f bands only roughly, so these results would be unreliable if the narrow f bands of La lay near a band edge, which this calculation doesn't tell.", "Within 0.3 eV of their bottom, the conduction bands have minima at a point near k = (0.5, 0.04, 1) (one valley, in one spin–orbit branch), at the zone-boundary point k = (0.5, 0, 1) (one valley, in one spin–orbit branch, 0.02 eV higher) and at a point near k = (0.5, 0.39, 0) (2 valleys, in one spin–orbit branch, 0.21 eV higher). Here k is in the reciprocal axes of the conventional cell. Valleys with a barrier of under 15 meV between them count as one. Where the coupling parts the spins, a valley that is named for a point may lie beside it."]}, "run_times": {"this_property": ["r²SCAN+SOC single point with band energies, 3 runs (8 atoms, 108 k-points): from 8 s (bands at 99 k-points) to 19 s (bands at 100 k-points) on 16 vCPUs, summing to 43 s.", "r²SCAN+SOC single point with band energies, 3 runs (8 atoms, 108 k-points): from 22 s (bands at 5 k-points) to 29 s (bands at 18 k-points) on 4 vCPUs (Intel Xeon), summing to 79 s.", "Gaussian-process model of a hybrid's correction to the bands, 3 runs: 1 to 2 s each on 4 vCPUs (AMD EPYC), summing to 5 s.", "HSE06+SOC single point with band energies, 2 runs (8 atoms, 75 k-points, light settings): 1.9 min (bands at 14 k-points) and 2.0 min (bands at 18 k-points) on 16 vCPUs (Intel Xeon).", "BoltzTraP2, band interpolation and Boltzmann transport (8 atoms, 4 bands, 232 irreducible k-points): 8 s on 4 vCPUs (AMD EPYC).", "BoltzTraP2, band interpolation and search for valleys (8 atoms, 4 bands, 232 irreducible k-points): 3 s on 4 vCPUs (AMD EPYC).", "Together these used 82 vCPU-minutes."]}}